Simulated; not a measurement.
{"material": "amorphous Ag₁₁Te₈₉", "nominal_atomic_percent": {"Ag": 11.0, "Te": 89.0}, "how_its_cells_were_made": "The learned potential PET-MAD-S 1.6 cooled 6 melts of about 100 atoms (starting temperature 800 to 900 K) at 6.3 to 7.3 K/ps, under 1 GPa and with its pressure corrected to DFT's, to 45% of their starting temperature, and then to 300 K in a few ps. VASP, in r²SCAN+rVV10 without spin, then relaxed each glass's atoms and volume at 0 K. The melts were cooled under a load, which was chosen to bring six trial glasses near their measured densities. So fast a quench leaves more disorder than a real glass has, and the composition may really crystallise or unmix.", "cell": "Number 6 of 6. One cell's values scatter about the glass's.", "atoms_in_the_cell": {"Ag": 10, "Te": 87}, "structure": {"method": "A learned potential's quench, last relaxed in r²SCAN+rVV10 by our DFT code.", "cubic_cell_side_angstrom": 14.82, "positions_angstrom": {"Ag": [[2.15, 2.02, 4.09], [11.7, 4.33, 1.88], [11.35, 0.06, 6.67], [12.08, 9.76, 6.4], [14.14, 7.52, 0.44], [5.57, 12.25, 13.6], [1.44, 10.3, 13.32], [8.27, 4.85, 9.0], [7.76, 3.88, 13.02], [3.12, 1.57, 0.62]], "Te": [[3.22, 6.27, 12.97], [6.0, 1.86, 13.29], [6.98, 0.76, 6.88], [14.48, 12.94, 4.01], [14.25, 13.91, 12.67], [2.87, 12.79, 13.53], [4.56, 3.86, 1.35], [1.22, 10.79, 2.64], [11.23, 1.32, 1.43], [4.8, 14.11, 1.33], [1.88, 13.26, 1.25], [11.59, 13.29, 13.27], [0.46, 1.57, 1.87], [12.86, 3.94, 4.41], [5.99, 9.71, 12.11], [6.17, 11.72, 9.39], [12.31, 6.13, 8.73], [6.25, 10.13, 1.49], [11.86, 5.49, 11.48], [7.47, 0.5, 0.96], [6.67, 8.16, 14.32], [8.87, 11.4, 1.66], [7.94, 6.53, 6.87], [6.28, 2.8, 8.61], [9.13, 1.53, 5.15], [12.99, 1.21, 4.27], [10.24, 5.17, 5.92], [5.02, 5.93, 10.26], [8.11, 7.18, 2.56], [1.99, 6.8, 0.74], [0.14, 11.29, 11.0], [12.93, 7.42, 4.9], [3.55, 11.09, 5.61], [1.94, 1.71, 12.9], [8.36, 0.61, 10.81], [11.98, 8.81, 9.11], [4.12, 14.34, 7.77], [14.6, 4.12, 1.1], [3.18, 4.57, 3.65], [6.49, 2.46, 2.99], [10.92, 12.59, 4.96], [0.24, 3.62, 9.88], [2.55, 7.9, 5.98], [14.5, 11.07, 6.59], [9.06, 8.77, 9.33], [2.29, 13.09, 9.63], [14.08, 10.4, 0.24], [5.52, 7.58, 3.72], [7.5, 9.71, 5.37], [1.64, 6.05, 9.63], [3.94, 3.66, 7.36], [0.69, 7.77, 3.79], [3.08, 9.35, 0.69], [0.36, 9.37, 8.86], [13.84, 7.24, 12.39], [10.87, 1.75, 13.5], [3.13, 8.8, 11.77], [5.05, 7.93, 8.22], [10.24, 4.37, 14.25], [13.32, 0.87, 10.38], [13.48, 13.45, 8.47], [2.07, 13.69, 5.66], [10.14, 3.07, 9.95], [9.03, 4.76, 3.38], [11.31, 12.33, 9.86], [4.07, 2.92, 11.5], [10.05, 8.72, 13.8], [8.23, 12.86, 14.19], [9.19, 13.86, 8.67], [6.06, 12.11, 5.0], [5.64, 5.22, 5.27], [14.77, 3.65, 13.04], [3.58, 10.55, 9.03], [1.15, 5.65, 6.92], [11.96, 13.37, 1.2], [11.64, 9.26, 3.3], [5.85, 13.88, 11.17], [7.54, 6.09, 11.46], [9.54, 10.87, 6.9], [8.96, 10.48, 11.56], [0.44, 1.35, 6.35], [11.49, 7.29, 1.22], [12.12, 2.36, 8.08], [8.76, 13.92, 3.68], [4.59, 0.5, 3.98], [12.43, 9.72, 12.7], [2.27, 1.66, 8.68]]}}, "density": {"method": "The volume that VASP's r²SCAN+rVV10 gave after the learned potential's quench.", "known_error": "It was about 4% under the measured density in 32 chalcogenide glasses and films.", "g_per_cm3": 6.21}, "thermal_conductivity": {"method": "Calculated by the harmonic theory of Allen and Feldman, in r²SCAN+rVV10 without spin, by our plane-wave PAW DFT code. That relaxed the cell's atoms again at its volume, to 0.003 eV/Å, and found its force constants by perturbation theory, at 420 eV and Γ. They were interpolated to 4×4×4 wavevectors. The long-ranged forces of the Born charges are left out in this cell, where the filled and empty levels at that k-point, which may be a defect's, lie within 0.5 eV, and the levels there are smeared by 0.05 eV. A mode's diffusivity sums its couplings to the others by the heat flux, and we gave that sum's delta function a Gaussian's standard deviation of 0.26 meV, which is four spacings of the lower half of the modes. The modes have Bose–Einstein statistics, and the structure is frozen at every temperature. Anharmonicity, the long free paths of sound waves, any electrons' heat and a film's interfaces are left out.", "known_error": "It usually reads low, and it failed its check on changes. For about 35 chalcogenide glasses and films at room temperature, it gave a median of about 0.75 of the measured value, and 0.6 to 1.15 for eight in ten. Most bulk selenides read about 0.7, as did Ge₂Sb₂Te₅, the best-measured film, while one laboratory's films and two Te-rich glasses mostly read high. It followed the changes among bulk Ge–Ga–Se glasses, but among like tellurides it did worse than assuming none. Other temperatures are unchecked, and many such glasses soften or crystallise below 600 K.", "at_300_k_w_per_m_k": 0.153, "along_x_y_and_z_at_300_k_w_per_m_k": [0.154, 0.153, 0.153], "by_temperature_w_per_m_k": {"100 K": 0.145, "150 K": 0.15, "200 K": 0.152, "250 K": 0.153, "300 K": 0.153, "400 K": 0.154, "500 K": 0.154, "600 K": 0.154}}, "run_times": ["r²SCAN+rVV10 relaxation, perturbation theory and Allen–Feldman sums in our DFT code (97 atoms): 4,489 s on 16 vCPUs (AMD EPYC)."]}